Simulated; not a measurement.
{"formula": "HfNbMn", "space_group": "I4mm", "property": "electric field gradients and quadrupole couplings", "method": {"name": "r²SCAN", "program": "dft", "known_error": "In our tests on 74 crystals, 83 quadrupole couplings of various elements lay typically 10% from the measured ones, and within 25% four times in five, though small ones can be far off."}, "notes": ["The gradients are for atoms at rest. Vzz is the tensor's principal value of largest size. A coupling is the size of eQVzz/h, for the isotope's tabulated quadrupole moment Q (Stone, IAEA, INDC(NDS)-0833, 2021).", "Spin–orbit coupling is left out, which can move the gradients at and beside Hf. In our tests it moved some heavy elements' by next to nothing, and Bi's in Bi₂Se₃ by over half."], "caution": "Some of these results are doubtful; see the notes after them.", "structure": {"cell": {"a": 3.135, "c": 10.085}, "sites": [["Hf", "2a", 0, 0, 0], ["Nb", "2a", 0, 0, 0.3021], ["Mn", "2a", 0, 0, 0.6631]], "relaxed_in": "r²SCAN", "starting_structure": "a calculated one from the Alexandria database"}, "values": {"sites": {"Hf": {"Vzz_1e21_V_per_m2": -2.27, "asymmetry": 0.0, "isotope": "177Hf", "quadrupole_coupling_size_MHz": 185, "highest_NQR_line_MHz": 39.7}, "Nb": {"Vzz_1e21_V_per_m2": 4.68, "asymmetry": 0.0, "Vzz_axis": "along c", "isotope": "93Nb", "quadrupole_coupling_size_MHz": 36.2, "highest_NQR_line_MHz": 6.03}, "Mn": {"Vzz_1e21_V_per_m2": -0.49, "asymmetry": 0.0, "isotope": "55Mn", "quadrupole_coupling_size_MHz": 3.92, "highest_NQR_line_MHz": 1.18}}}, "ground_state": {"method": "r²SCAN", "program": "dft", "energy_above_hull_meV_per_atom": 140, "magnetic_order": "none"}, "notes_on_the_results": {"notes": ["By Löwdin's projections, Nb's d orbitals hold 4.41 electrons, and dxy + dx²−y² − (dxz + dyz)/2 − dz² is −0.02, with z along the axis of Vzz. These counts move charge from anions to cations, so they compare only between sites with like neighbours, and to about 0.03 electron. A positive imbalance makes Vzz more positive, but uneven p orbitals, which aren't counted, often outweigh it.", "At Hf and Mn, a coarser mesh of k-points may change the gradient by up to a quarter, or by 0.04 × 10²¹ V/m² where it is small."]}, "run_times": {"this_property": ["r²SCAN single point with electric field gradients (3 atoms, 21,600 k-points): 46 s on 16 vCPUs (Intel Xeon).", "r²SCAN single point with electric field gradients (3 atoms, 8,000 k-points): 56 s on 4 vCPUs (Intel Xeon).", "r²SCAN single point (3 atoms, 3,969 k-points): 48 s on 4 vCPUs (Intel Xeon).", "Together these used 19 vCPU-minutes."]}}